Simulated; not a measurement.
{"formula": "Li5NiF8", "space_group": "Cmmm", "property": "orbital make-up of the electronic states", "method": {"name": "r²SCAN+U (U = 2.4 eV on Ni), with Löwdin's projections of the states", "program": "our DFT code", "known_error": "In our tests on eleven compounds of Cr to Ni, VASP's U, which acts on other orbitals than our DFT code's, gave the d states 1 to 9 points more of the valence edge, in one made the lowest empty state another band's, and moved the d states' centre up by up to 0.4 eV and the anion's p down by up to 0.6 in the five where those were compared, while another choice of orbitals often changes a share by 10 to 60% of itself."}, "notes": ["Our DFT code projects the states on free atoms' orbitals, made orthogonal by Löwdin's method, and our own script averages over energy, so counts and shares are approximate.", "A shell's centre is the mean energy of the middle 80% of its filled states, over all its element's atoms, and its marks are the means around their 10% and 90% points. Its count includes its share of the bonds, so a formally empty shell has one too.", "What a shell has below the lowest energy that is counted, as in the 2s bands of N, O and F, is left out, so its count can be short.", "Energies are from the valence-band top, and states are counted down to −12 eV. A shell may have gaps between its marks, so its centre is a mean and needn't be a level. Weight in a distant band can pull a mark far out, and the centre too.", "The U lowers the filled states of the shell that it acts on and raises the empty ones, so these figures depend on its size.", "The shares of the highest filled and the lowest empty state are means over any states that are degenerate with them. Those within 0.3 eV can differ, since a flatter band nearby can outweigh that state.", "The rest of the states lies in shells that aren't named, such as most elements' outer s, or in no orbital, as between the atoms. Most metals' empty p shells aren't projected on, so their neighbours' counts and shares take in part of that weight.", "The remaining notes are on the crystal's structure and ground state.", "In our tests on five chlorides and bromides, the gap in r²SCAN with a U was up to 1.5 eV too narrow. We have tested no fluoride, whose gap may be several eV too narrow.", "r²SCAN+U can choose the wrong magnetic order, or give one to a crystal that really has none."], "caution": "The crystal's structure or ground state is in some doubt; see the notes after the results.", "structure": {"cell": {"a": 5.575, "b": 8.479, "c": 5.667}, "sites": [["Li", "2a", 0, 0, 0], ["Li", "8m", 0.25, 0.25, 0.2384], ["Ni", "2d", 0, 0, 0.5], ["F", "4i", 0, 0.2302, 0], ["F", "4j", 0, 0.2337, 0.5], ["F", "8o", 0.2252, 0, 0.2694]], "relaxed_in": "r²SCAN+U (U = 2.4 eV on Ni)", "starting_structure": "a calculated one, made by putting other elements into a structure from the Materials Project or the Crystallography Open Database and relaxing it with the learned potential PET-OMat"}, "values": {"filled_shells": {"Ni 3d": {"electrons_per_atom": 7.9, "centre_eV": -3.16, "lower_mark_eV": -5.2, "upper_mark_eV": -0.9}, "F 2p": {"electrons_per_atom": 5.7, "centre_eV": -2.45, "lower_mark_eV": -4.5, "upper_mark_eV": -1.2}}, "shares_within_0.3_eV_of_the_valence_band_top_percent": {"F 2p": 65, "Ni 3d": 34, "the rest": 1}, "shares_within_0.3_eV_of_the_conduction_band_bottom_percent": {"Ni 3d": 53, "F 2p": 45, "the rest": 2}, "shares_of_the_highest_filled_state_percent": {"F 2p": 65, "Ni 3d": 33, "the rest": 1}, "shares_of_the_lowest_empty_state_percent": {"Ni 3d": 54, "F 2p": 43, "the rest": 3}, "other_spins_edge_below_the_valence_band_top_eV": 0.83, "other_spins_edge_above_the_conduction_band_bottom_eV": 1.49, "top_and_bottom_have_opposite_spins": false}, "ground_state": {"method": "r²SCAN+U", "program": "our DFT code", "energy_above_hull_meV_per_atom": 26, "magnetic_order": "ferromagnetic", "kind_of_order_is_decided_in_this_method": false}, "notes_on_the_results": {"notes": ["The remaining notes are on the crystal's structure and ground state.", "The magnetic order is undecided, since the lowest states are too close to rank with confidence.", "The gap depends on the order: in r²SCAN+U and on the same k-points, another state, with opposed spins and no net moment, has a gap that is 0.18 eV wider.", "The electrons with a U may settle in several states, and this is the lowest that a search found in this cell."]}, "run_times": {"this_property": ["Our DFT code, r²SCAN+U single point with density of states (14 atoms, 180 k-points, 1,440-point k-mesh for the density of states, spin-polarised): 55 s on 16 vCPUs (Intel Xeon)."]}}